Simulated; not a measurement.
{"formula": "In2Ge2O7", "space_group": "C2/m", "property": "dielectric response", "method": {"name": "r²SCAN perturbation theory, at 0 K", "program": "dft", "known_error": "In our tests against measurements, in r²SCAN, electronic permittivities of main-group and closed-shell compounds were typically 4% too high (65 crystals)."}, "notes": ["The indices and the reflectance, at normal incidence, hold well below the gap and above the vibrations, and the polarisability is by Clausius and Mossotti's relation. A single permittivity is a mean over directions, and the single index and the reflectance follow from the mean electronic permittivity. The principal indices are listed lowest first, and the birefringence is their spread.", "Tensors have x along a and y in the plane of a and b, and a Born tensor is that of the atom at its site's listed position, with a row for each direction of the field. An element's sites are numbered in the structure's order.", "The listed frequencies are harmonic, at Γ and transverse, with each degenerate set given once, and a negative one is imaginary. Stability away from Γ wasn't calculated.", "The remaining notes are on the crystal's structure and ground state.", "The gap in r²SCAN is typically 20 to 30% too narrow, by our tests."], "caution": "Some of these results are doubtful; see the notes after them.", "values": {"static_permittivity": null, "electronic_permittivity": 3.59, "ionic_permittivity": null, "refractive_index": 1.89, "principal_refractive_indices": [1.868, 1.883, 1.93], "birefringence": 0.062, "reflectance_below_the_gap": 0.095, "electronic_polarisability_Å3_per_formula_unit": 15.8, "static_permittivity_tensor": null, "electronic_permittivity_tensor": [[3.72, 0, 0.02], [0, 3.54, 0], [0.02, 0, 3.49]], "born_charges_e": [{"site": "In", "mean": 3.42, "tensor": [[3.61, 0, -0.02], [0, 3.46, 0], [0.06, 0, 3.18]]}, {"site": "Ge", "mean": 3.63, "tensor": [[3.91, 0, -0.08], [0, 3.35, 0], [-0.18, 0, 3.62]]}, {"site": "O1", "mean": -2.04, "tensor": [[-3.48, 0, 0.64], [0, -1.21, 0], [0.7, 0, -1.44]]}, {"site": "O2", "mean": -2.07, "tensor": [[-1.86, 0, -0.43], [0, -1.85, 0], [-0.43, 0, -2.51]]}, {"site": "O3", "mean": -1.97, "tensor": [[-1.96, 0.12, 0.1], [0.16, -2.18, 0.71], [0.11, 0.68, -1.78]]}], "infrared_active_frequencies_cm-1": [-10, 45, 161, 192, 215, 270, 275, 307, 410, 461, 533, 720, 721, 743, 1020], "permittivity_that_each_adds": null, "other_optical_frequencies_cm-1": [114, 135, 159, 176, 268, 302, 312, 329, 370, 394, 480, 499, 797, 800, 822], "highest_polar_longitudinal_frequency_cm-1": 1062}, "structure": {"cell": {"a": 6.7, "b": 8.825, "c": 4.944, "beta": 102.47}, "sites": [["In", "4g", 0, 0.3072, 0], ["Ge", "4i", 0.2338, 0, 0.407], ["O", "2c", 0, 0, 0.5], ["O", "4i", 0.4087, 0, 0.7269], ["O", "8j", 0.2399, 0.1654, 0.2116]], "relaxed_in": "r²SCAN", "starting_structure": "a measured one from the Crystallography Open Database"}, "ground_state": {"method": "r²SCAN", "program": "dft", "energy_above_hull_meV_per_atom": 0, "magnetic_order": "none"}, "notes_on_the_results": {"notes": ["The static permittivity is too unsure to count as a result. A polar vibration, at 10i cm⁻¹, is too near zero to tell whether the crystal would distort, since for such a vibration a real frequency under 31 cm⁻¹ can't be told from an imaginary one. From the electrons and the real vibrations alone, the static permittivity would be 23.5 along b, and from 7.60 to 11.9 in the plane of a and c, with a mean of 14.4.", "The lowest optical vibration's kinetic energy is 88% O, and the highest one's 95% O.", "By site, the lowest vibration's kinetic energy is 60% O1 and 26% O2.", "The structure's symmetry forbids piezoelectricity."]}, "run_times": {"this_property": ["r²SCAN DFPT Γ-point phonons, permittivity and Born charges with their ground state (11 atoms, 96 k-points, 192-point k-mesh for the field's response in a reduced basis): 5.2 min on 16 vCPUs (Intel Xeon)."]}}